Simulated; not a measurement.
{"formula": "Y2RhIr", "space_group": "Fm-3m", "property": "relaxed structure and formation energy", "method": {"name": "r²SCAN", "program": "our DFT code", "known_error": "On alloys and other crystals with few anions or none in our tests, it missed measured formation enthalpies by 0.05 eV per atom and volumes by 1.5% on average. Its competing phases and elements may have used any of our builds. Put on one zero, their energies agreed within 0.13 meV per atom in nine of ten, but about one magnetic run in fifty ended in another state."}, "notes": ["A learned potential took the relaxation's first steps, and DFT finished it. No distortion of lower symmetry was looked for, except any that an order of spins or orbitals brings, so the crystal may be unstable against one.", "The values with spin–orbit coupling rest on a further run, with no atom moved. All the others leave it out. In our tests on six compounds, our DFT code and VASP differed by 0.01 eV per atom on average in the coupling's effect on the formation energy.", "The hull is built from a list of measured and predicted phases of these elements, in the same method. Most of those were relaxed by a learned potential and then loosely by DFT, which in a few left the potential's cell as it was.", "In our tests the cohesive energies of 22 transition metals missed by 0.4 eV per atom on average, and a compound carries its elements' errors in proportion.", "The states at the Fermi level are averaged over about 0.1 eV.", "The formation energy is relative to hcp Y (ferromagnetic in r²SCAN, unlike the real metal; the moments lower that metal by about 40 meV per Y atom), fcc Rh and fcc Ir.", "Our list of phases has no other structure of this formula, so none was compared.", "The relaxed crystal is itself among the listed phases, one from the Materials Project."], "structure": {"cell": {"a": 6.829}, "sites": [["Y", "8c", 0.25, 0.25, 0.25], ["Rh", "4a", 0, 0, 0], ["Ir", "4b", 0.5, 0.5, 0.5]], "relaxed_in": "r²SCAN", "before_relaxation": {"source": "a calculated one from the Materials Project", "space_group": "Fm-3m", "cell": {"a": 6.835}, "sites": [["Y", "8c", 0.25, 0.25, 0.25], ["Rh", "4a", 0, 0, 0], ["Ir", "4b", 0.5, 0.5, 0.5]]}}, "values": {"formation_energy_eV_per_atom": -0.891, "energy_above_hull_meV_per_atom": 0, "cohesive_energy_eV_per_atom": 6.09, "band_gap_eV": 0.0, "states_at_fermi_level_per_eV_per_atom": 0.35, "unenhanced_sommerfeld_coefficient_mJ_per_K2_per_mol_of_atoms": 0.82, "density_g_per_cm3": 9.86, "volume_Å3_per_atom": 19.91, "magnetic_order": "none", "list_of_orders": [{"order": "parallel spins (0.2 μB on Rh)", "energy_meV_per_magnetic_atom": -3.2}, {"order": "no moments", "energy_meV_per_magnetic_atom": 0}], "formation_energy_with_spin_orbit_eV_per_atom": -0.877, "band_gap_with_spin_orbit_eV": 0.0, "states_at_fermi_level_with_spin_orbit_per_eV_per_atom": 0.33, "dimensions_of_bonding": 3, "is_polar": false, "nearest_neighbours_Å": {"Y–Ir": 2.96, "Y–Rh": 2.96}, "neighbours": {"Y": "4 Rh at 2.96 Å, 4 Ir at 2.96 Å and 6 Y at 3.41 Å", "Rh": "8 Y at 2.96 Å and 6 Ir at 3.41 Å", "Ir": "8 Y at 2.96 Å and 6 Rh at 3.41 Å"}, "lowest_mixture_of_other_formulas": [{"formula": "Y3Rh2Ir", "space_group": "P-3m1", "share_of_atoms": 0.6, "formation_energy_eV_per_atom": -0.886, "structure_is_from": "Alexandria"}, {"formula": "Y4RhIr3", "space_group": "P4/mmm", "share_of_atoms": 0.4, "formation_energy_eV_per_atom": -0.875, "structure_is_from": "Alexandria"}], "energy_above_that_mixture_meV_per_atom": -10}, "notes_on_the_results": {"notes": ["This is the lowest state found from five collinear starts. The list's distances and energies, per Rh or Ir atom, are from rougher runs with fewer k-points, on the structure relaxed from parallel spins. With the two compared states relaxed and with the full k-points, the lowest of them loses its moments."]}, "run_times": {"relaxation_and_ground_state": ["The learned potential PET-MAD, first guess at the structure, which DFT may not use (4 atoms): 14 s on 4 vCPUs (AMD EPYC).", "Our DFT code, r²SCAN single point (4 atoms, 5×5×5 k-mesh, spin-polarised): 7 s on 4 vCPUs (Intel Xeon).", "Our DFT code, r²SCAN relaxation, 2 runs (4 atoms, 8×8×8 k-mesh, spin-polarised, 4 steps): 11 to 13 s each on 4 vCPUs.", "Our DFT code, r²SCAN single point, 7 runs (light settings): from 4 s (4 atoms, 432 k-points) to 13 s (8 atoms, 216 k-points, spin-polarised) on 4 vCPUs (AMD EPYC), summing to 53 s.", "Our DFT code, r²SCAN relaxation (4 atoms, 14×14×14 k-mesh, 4 steps): 11 s on 4 vCPUs (AMD EPYC).", "Our DFT code, r²SCAN relaxation, 2 runs (4 atoms, 14×14×14 k-mesh, spin-polarised, 4 steps): 10 to 11 s each on 16 vCPUs (AMD EPYC).", "Our DFT code, r²SCAN single point with band energies (4 atoms, 8×8×8 k-mesh, bands at 108 k-points): 7 s on 4 vCPUs (AMD EPYC).", "Our DFT code, r²SCAN single point with density of states (4 atoms, 12×12×12 k-mesh): 9 s on 4 vCPUs (AMD EPYC).", "Our DFT code, r²SCAN+SOC single point with density of states (4 atoms, 12×12×12 k-mesh): 9 s on 16 vCPUs (AMD EPYC).", "Together these used 16 vCPU-minutes."]}}